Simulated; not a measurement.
{"formula": "Fe2OF3", "space_group": "Amm2", "property": "relaxed structure and formation energy", "method": {"name": "r²SCAN+U (U = 2.5 eV on Fe)", "program": "dft", "known_error": "On oxides and halides with a U in our tests, it missed measured formation enthalpies by 0.03 eV per atom and volumes by 1% on average. Its competing phases and elements may have used any of our builds. Put on one zero, their energies agreed within 0.13 meV per atom in nine of ten, but about one magnetic run in fifty ended in another state."}, "notes": ["The hull is built from a list of measured and predicted phases of these elements, in the same method. Most of those were relaxed by a learned potential and then loosely by DFT, which in a few left the potential's cell as it was.", "The energies of the metals with a U, and of O₂, F₂ and Cl₂, each have a shift that is fitted to measured formation enthalpies.", "In our tests on fluorides of Cr and Co, the method favoured the metal's higher valence by about 0.2 eV per metal atom, which bears on the energy above the hull.", "A label such as Fe1 counts that element's sites, in the structure's order.", "The formation energy is relative to Fe's fitted energy, O₂'s fitted energy and F₂'s fitted energy.", "The relaxed crystal is itself among the listed phases, one from the Materials Project.", "In our tests on five chlorides and bromides, the gap in r²SCAN with a U was up to 1.5 eV too narrow. We have tested no fluoride, whose gap may be several eV too narrow.", "r²SCAN+U can choose the wrong magnetic order, or give one to a crystal that really has none."], "caution": "Some of these results are doubtful; see the notes after them.", "structure": {"cell": {"a": 3.099, "b": 6.841, "c": 6.569}, "sites": [["Fe", "2a", 0, 0, 0], ["Fe", "2b", 0.5, 0, 0.4593], ["O", "2a", 0, 0, 0.2927], ["F", "2a", 0, 0, 0.6868], ["F", "4e", 0.5, 0.2115, 0.9887]], "relaxed_in": "r²SCAN+U (U = 2.5 eV on Fe)", "before_relaxation": {"source": "a calculated one from the Open Quantum Materials Database", "space_group": "Pm", "cell": {"a": 4.545, "b": 3.065, "c": 4.764, "beta": 91.49}, "sites": [["Fe", "1a", 0, 0, 0], ["Fe", "1b", 0.4622, 0.5, 0.4705], ["O", "1a", 0.266, 0, 0.3318], ["F", "1a", 0.7189, 0, 0.6633], ["F", "1b", 0.2437, 0.5, 0.8206], ["F", "1b", 0.7535, 0.5, 0.1734]]}}, "values": {"formation_energy_eV_per_atom": -2.299, "energy_above_hull_meV_per_atom": 29, "band_gap_eV": 0.81, "gap_is_direct": false, "least_direct_gap_eV": 2.29, "density_g_per_cm3": 4.4, "volume_Å3_per_atom": 11.61, "magnetic_order": "ferrimagnetic", "kind_of_order_is_decided_in_this_method": true, "net_moment_μB_per_formula_unit": 1.0, "dimensions_of_bonding": 3, "is_polar": true, "nearest_neighbours_Å": {"Fe–O": 1.9, "Fe–F": 1.98}, "neighbours": {"Fe1": "1 O at 1.92 Å and 5 F (1 at 2.06 and 4 at 2.12 Å) [FeOF₅ octahedron, angles 86 to 94°]", "Fe2": "2 O at 1.90 Å and 4 F (2 at 1.98 and 2 at 2.15 Å) [FeO₂F₄ octahedron, uneven bonds, angles 79 to 110°]", "O": "3 Fe (2 at 1.90 and 1 at 1.92 Å)", "F1": "3 Fe (1 at 2.06 and 2 at 2.15 Å)", "F2": "3 Fe (1 at 1.98 and 2 at 2.12 Å)"}, "shortest_distances_of_other_pairs_Å": {"Fe–Fe": 3.1}, "lowest_mixture_of_other_formulas": [{"formula": "FeF2", "space_group": "P4_2/mnm", "share_of_atoms": 0.5, "formation_energy_eV_per_atom": -2.537, "structure_is_from": "the Materials Project"}, {"formula": "Fe2O3", "space_group": "R-3c", "share_of_atoms": 0.278, "formation_energy_eV_per_atom": -1.703, "structure_is_from": "the Materials Project"}, {"formula": "FeF3", "space_group": "R-3c", "share_of_atoms": 0.222, "formation_energy_eV_per_atom": -2.638, "structure_is_from": "the Materials Project"}], "energy_above_that_mixture_meV_per_atom": 29}, "notes_on_the_results": {"notes": ["DFT reaches this structure both by itself and after a learned potential has taken the relaxation's first steps. No distortion of lower symmetry was looked for, except any that an order of spins or orbitals brings, so the crystal may be unstable against one.", "The crystal's relaxation began in space group Pm with 6 atoms in the primitive cell, and ended within 0.03 Å of the higher symmetry of space group Amm2.", "Through its 1 O and 5 F, Fe1 shares edges with 2 Fe, and corners with 8 Fe (Fe–O/F–Fe 125 to 134°). Through its 2 O and 4 F, Fe2 shares edges with 2 Fe, and corners with 8 Fe (Fe–O/F–Fe 125 to 134°).", "Another structure of this formula, one from the Materials Project in space group Pmn2_1, lies 3 meV per atom above the crystal, which counts as a tie, and has nearly the same volume.", "In rougher runs, whose k-points may differ, another magnetic order lies only 2.7 meV per Fe above the one that is given, and has a gap in r²SCAN+U that is about 0.5 eV wider.", "Occupations of the d shells' natural orbitals, out of 1 for each spin, with U = 2.5 eV on Fe: Fe1, majority 1.00 × 2, 0.99 × 2, 0.98 and minority 1.00, 0.12, 0.06, 0.04 × 2; Fe2, majority 1.00 × 3, 0.99 × 2 and minority 0.24, 0.21, 0.12, 0.09 × 2.", "The electrons with a U may settle in several states, and this is the lowest that a search found in this cell.", "The band gap runs from the top of the valence bands at the zone-boundary point k = (0.5, 1, 0) in the majority spin to the bottom of the conduction bands at the zone-boundary point k = (0.5, 1, 0) in the other. The least direct gap within one spin lies at the zone-boundary point k = (0.5, 0.5, 0.5). Here k is in the reciprocal axes of the conventional cell."]}, "run_times": {"relaxation_and_ground_state": ["The learned potential PET-OMat, first guess at the structure, which DFT may not use (6 atoms): 8 s on 4 vCPUs (Intel Xeon).", "r²SCAN+U single point, 24 runs: from 5 s (6 atoms, 252 k-points, light settings) to 39 s (6 atoms, 512 k-points, spin-polarised) on 4 vCPUs, summing to 7.0 min.", "r²SCAN+U single point, 9 runs (spin-polarised): from 11 s (12 atoms, 126 k-points, light settings) to 50 s (24 atoms, 128 k-points) on 16 vCPUs (AMD EPYC), summing to 4.0 min.", "r²SCAN+U search for the lowest filling of the orbitals, 3 runs (6 atoms, spin-polarised, light settings): from 8 s (45 k-points) to 20 s (48 k-points) on 4 vCPUs (AMD EPYC), summing to 47 s.", "r²SCAN+U relaxation, 9 runs (spin-polarised): from 12 s (6 atoms, 512 k-points, 2 steps) to 52 s (24 atoms, 32 k-points, 6 steps) on 16 vCPUs (AMD EPYC), summing to 4.1 min.", "r²SCAN+U relaxation (6 atoms, 144 k-points, spin-polarised, 5 steps): 24 s on 4 vCPUs (AMD EPYC).", "r²SCAN+U single point with band energies (6 atoms, 512 k-points, bands at 430 k-points, spin-polarised): 14 s on 16 vCPUs (AMD EPYC).", "r²SCAN+U single point with band energies (6 atoms, 512 k-points, bands at 37 k-points, spin-polarised): 25 s on 4 vCPUs (AMD EPYC).", "Together these used 2.8 vCPU-hours."]}}